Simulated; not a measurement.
{"material": "amorphous Nb₅₀Hf₂₅La₂₅ oxide", "nominal_atomic_percent": {"Hf": 8.0, "La": 8.0, "Nb": 16.0, "O": 68.0}, "how_its_cells_were_made": "The learned potential PET-MAD-S 1.6 cooled 6 melts of about 100 atoms (starting temperature 4300 to 4500 K) at 94 to 99 K/ps, with its pressure corrected to DFT's, to 45% of their starting temperature, and then to 300 K in a few ps. VASP, in r²SCAN+rVV10 without spin, then relaxed each glass's atoms and volume at 0 K. Springs kept the hot anions from pairing. So fast a quench leaves more disorder than a real glass has, and the composition may really crystallise or unmix.", "cell": "Number 5 of 6. One cell's values scatter about the glass's.", "atoms_in_the_cell": {"Hf": 8, "La": 8, "Nb": 16, "O": 68}, "structure": {"method": "A learned potential's quench, last relaxed in r²SCAN+rVV10 by our DFT code.", "cubic_cell_side_angstrom": 11.261, "positions_angstrom": {"Hf": [[11.03, 2.52, 0.91], [4.96, 5.85, 1.64], [2.57, 8.82, 1.97], [8.45, 0.81, 6.82], [9.14, 9.87, 3.67], [7.68, 2.67, 10.14], [2.25, 0.97, 3.57], [8.15, 6.8, 1.37]], "La": [[10.64, 3.39, 8.34], [8.95, 9.79, 9.52], [5.4, 3.15, 4.43], [2.39, 0.5, 10.2], [11.02, 6.83, 3.42], [6.68, 8.2, 6.93], [0.16, 10.19, 6.19], [3.36, 6.23, 5.12]], "Nb": [[8.3, 3.74, 2.26], [3.02, 9.02, 8.31], [5.44, 4.93, 7.71], [5.99, 9.04, 3.29], [2.64, 3.22, 7.06], [8.47, 5.05, 5.66], [4.56, 3.63, 10.52], [5.26, 0.45, 6.66], [5.76, 0.95, 1.65], [5.8, 10.8, 9.77], [2.2, 3.99, 2.4], [8.7, 6.21, 9.1], [3.55, 9.44, 5.11], [0.13, 10.14, 1.04], [0.89, 6.64, 8.1], [10.77, 2.86, 4.79]], "O": [[11.23, 2.98, 10.34], [4.34, 1.22, 2.74], [4.2, 9.69, 2.99], [7.38, 0.45, 10.34], [5.09, 10.83, 4.99], [9.21, 5.11, 7.38], [6.3, 7.58, 2.06], [2.4, 10.92, 5.22], [1.6, 10.69, 2.58], [7.79, 3.99, 4.08], [2.04, 9.83, 0.28], [10.8, 5.93, 9.16], [2.7, 8.26, 6.47], [8.63, 4.44, 9.9], [9.99, 10.82, 2.16], [9.24, 11.18, 5.2], [4.79, 6.63, 7.28], [4.03, 9.7, 9.67], [8.87, 2.7, 0.68], [6.96, 10.8, 7.52], [1.73, 5.42, 3.57], [3.54, 7.16, 1.6], [1.75, 10.32, 8.24], [4.83, 0.72, 8.61], [4.86, 5.27, 3.57], [9.45, 2.54, 6.01], [8.97, 8.13, 2.49], [4.5, 9.74, 7.04], [0.13, 7.86, 7.05], [10.57, 9.28, 10.93], [4.9, 5.44, 10.87], [6.68, 10.64, 2.31], [0.41, 1.25, 4.46], [10.58, 8.89, 4.51], [8.53, 7.2, 10.75], [0.92, 3.2, 6.09], [6.88, 2.27, 2.5], [1.87, 2.2, 8.31], [3.84, 1.77, 6.37], [5.08, 8.08, 4.79], [6.59, 9.16, 9.53], [3.12, 2.56, 10.76], [9.91, 11.02, 7.78], [6.7, 4.38, 6.39], [6.12, 3.56, 9.16], [2.83, 2.99, 4.0], [2.22, 7.49, 9.14], [3.82, 4.11, 1.41], [6.92, 6.07, 8.46], [4.9, 0.02, 0.18], [4.19, 4.29, 6.2], [0.71, 4.33, 1.34], [10.05, 2.91, 2.93], [8.62, 2.04, 8.5], [10.26, 4.85, 4.83], [0.3, 0.63, 0.2], [6.62, 1.6, 6.03], [9.38, 5.41, 2.09], [6.98, 5.02, 1.5], [8.03, 6.74, 5.36], [0.62, 8.32, 1.89], [7.34, 9.25, 4.54], [1.5, 2.13, 2.07], [3.82, 4.05, 8.6], [8.76, 7.9, 8.12], [2.37, 8.29, 4.04], [5.91, 2.48, 0.15], [1.77, 5.23, 7.2]]}}, "density": {"method": "The volume that VASP's r²SCAN+rVV10 gave after the learned potential's quench.", "known_error": "It was 4% from the measured density (root mean square) in 45 oxide glasses and dense films.", "g_per_cm3": 5.95}, "thermal_conductivity": {"method": "Calculated by the harmonic theory of Allen and Feldman, in r²SCAN+rVV10 without spin, by our plane-wave PAW DFT code. That relaxed the cell's atoms again at its volume, to 0.003 eV/Å, and found its force constants by perturbation theory, at 500 eV and Γ. They were interpolated to 4×4×4 wavevectors, with the long-ranged forces of the Born charges. A mode's diffusivity sums its couplings to the others by the heat flux, and we gave that sum's delta function a Gaussian's standard deviation of 1 meV, which is four spacings of the lower half of the modes. The modes have Bose–Einstein statistics, and the structure is frozen at every temperature. Anharmonicity, the long free paths of sound waves, any electrons' heat and a film's interfaces are left out.", "known_error": "It usually reads low, and it failed its check on films. For about 55 bulk oxide glasses at room temperature, it gave a median 0.8 of the measured value, and 0.65 to 1.1 for eight in ten. About a quarter of those were measured as diffusivities, which we multiplied by our own heat capacities. For 19 oxide and nitride films the median was 0.8 too, but that range was 0.5 to 1.6, and it predicted the changes between one laboratory's films no better than assuming none. In–Zn and In–Ga–Zn oxides read 0.45 to 0.75, and no oxide of Hf or Zr could be checked. Other temperatures are nearly unchecked, and the cold values can be much lower still, as Si₃N₄'s was at 100 K.", "cautions": ["Some of these results are doubtful; see the notes after them."], "at_300_k_w_per_m_k": 0.709, "along_x_y_and_z_at_300_k_w_per_m_k": [0.732, 0.702, 0.693], "by_temperature_w_per_m_k": {"100 K": 0.377, "150 K": 0.503, "200 K": 0.595, "250 K": 0.661, "300 K": 0.709, "400 K": 0.77, "500 K": 0.805, "600 K": 0.826}, "notes_on_the_results": {"cautions": ["In this cell, some interpolated modes away from Γ are imaginary, and are left out."]}}, "dielectric_response": {"method": "Perturbation theory in r²SCAN+rVV10 by our DFT code, on a shifted 2×2×2 mesh, with the ions' part from the harmonic modes at Γ. One soft mode can dominate that part in a cell.", "known_error": "These weren't themselves checked against measurements. In 356 oxide cells both constants were a median 2% above those of a method in VASP, whose static constant erred by about 25% against measured oxides. That one was 1.6 to 1.8 times too high for five of nine films with much La or Zr, and only 0.4 to 0.6 of the four highest measured constants, those of Nb₂O₅, SrTa₂O₆, LaLuO₃ and a bismuth borate.", "electronic_dielectric_constant": 4.38, "static_dielectric_constant": 22.1, "mean_born_charges_e": {"Hf": 5.17, "La": 4.35, "Nb": 5.79, "O": -2.48}}, "run_times": ["r²SCAN+rVV10 relaxation, perturbation theory with a field and Allen–Feldman sums in our DFT code (100 atoms): 584 s on 16 vCPUs (AMD EPYC)."]}